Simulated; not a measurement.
{"formula": "Ca2Cu6Ge5", "space_group": "I4/mmm", "property": "electric field gradients and quadrupole couplings", "method": {"name": "r²SCAN", "program": "dft", "known_error": "In our tests on 74 crystals, 83 quadrupole couplings of various elements lay typically 10% from the measured ones, and within 25% four times in five, though small ones can be far off."}, "caution": "Some of these results are doubtful; see the notes after them.", "values": {"sites": null}, "structure": {"cell": {"a": 4.116, "c": 25.559}, "sites": [["Ca", "4e", 0, 0, 0.1514], ["Cu", "4d", 0, 0.5, 0.25], ["Cu", "8g", 0, 0.5, 0.0523], ["Ge", "2a", 0, 0, 0], ["Ge", "4e", 0, 0, 0.3011], ["Ge", "4e", 0, 0, 0.3976]], "relaxed_in": "r²SCAN", "starting_structure": "a calculated one from the Open Quantum Materials Database"}, "ground_state": {"method": "r²SCAN", "program": "dft", "energy_above_hull_meV_per_atom": 32, "magnetic_order": "none"}, "notes_on_the_results": {"notes": ["The gradients are for atoms at rest. Vzz is the tensor's principal value of largest size, in 10²¹ V/m², and η its asymmetry. C_Q is the size of eQVzz/h, for ⁶³Cu, which has spin 3/2 and Q = −220 mb (Stone, IAEA, INDC(NDS)-0833, 2021). A site's number counts its element's sites in the structure's order. None is given as a value, since a gradient at Cu didn't settle.", "The gradient at Cu1 didn't settle, since its Vzz of about −0.09 changes by 0.06 on a coarser mesh of k-points.", "At Cu2, Vzz = +1.90 at right angles to c and η = 0.48, so ⁶³Cu has C_Q = 10.1 MHz and its NQR line at 5.25 MHz. A coarser mesh of k-points changes it by 9%.", "By Löwdin's projections, Cu2's d orbitals hold 9.71 electrons, and dxy + dx²−y² − (dxz + dyz)/2 − dz² is +0.02, with z along the axis of Vzz. These counts move charge from anions to cations, so they compare only between sites with like neighbours, and to about 0.03 electron. A positive imbalance makes Vzz more positive, but uneven p orbitals, which aren't counted, often outweigh it.", "Vzz at other sites: Ca +0.35, Ge1 +5.76, Ge2 +4.74, Ge3 +3.64.", "At another element's site that isn't called unsure, a coarser mesh of k-points may change the gradient by up to a quarter, or by 0.04 × 10²¹ V/m² where it is small."]}, "run_times": {"this_property": ["r²SCAN single point with electric field gradients (13 atoms, 1,024 k-points): 10 s on 16 vCPUs (AMD EPYC).", "r²SCAN single point with electric field gradients (13 atoms, 400 k-points): 52 s on 4 vCPUs (Intel Xeon).", "r²SCAN single point (13 atoms, 400 k-points): 70 s on 4 vCPUs (Intel Xeon).", "Together these used 11 vCPU-minutes."]}}